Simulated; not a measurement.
{"step": "CH2CHCH* + O* → CHCHCH* + OH*", "face": "Pt(111)", "about": "Part of a network of reactions for the thermal atomic layer deposition of Pt on itself. The slab was cut from the crystal at rev-vdW-DF2's lattice (a = 3.954 Å), and is 6.8 Å thick, with its lowest 50% of atoms held. In rev-vdW-DF2's tests of this slab with Cl, CO and an adatom, a finer k-mesh than the energies' moved an energy of adsorption by up to 0.02 eV (1.5%), a wider cell (where the site was the same) by 0.03 eV (1.7%), and more held layers by 0.04 eV (2.7%), where the percentages are of those energies' mean size.", "method": "Plane-wave PAW DFT in our DFT code. rev-vdW-DF2 made the structures and vibrations, from starts that learned potentials proposed, and r²SCAN+rVV10, optB88-vdW and RPBE are single points on those structures. optB88-vdW is close kin to rev-vdW-DF2, so their agreement shows little, and RPBE has no dispersion, so it binds large fragments too weakly. A star marks what is adsorbed. Each fragment is alone in its cell on a clean face, where a film that grows is crowded and rough. Energies are electronic, with no zero-point energy unless they say so. The slab is Pt76, with its lowest 38 atoms held, in a cell of 1.29 nm² by 25 Å, with a dipole correction. Its k-mesh is 2×2 shifted for structures and 3×3 shifted for energies, which are extrapolated from a Gaussian smearing of 0.2 eV. Each energy had a search for lower electronic states. rev-vdW-DF2's also tested for a magnet, and the other methods have spin only where it found one. Wavenumbers are with the slab held still, so by the reduced mass the stretch of a bond to one of its atoms is too low, by up to about half where that atom is much the lighter. Reactants and products are each at their lowest found, and apart, from runs that aren't among those timed here. Atoms count as bonded within 1.22 times the sum of their covalent radii plus 0.1 Å, and hollows of different stacking aren't told apart.", "search": "The learned potential PET-MAD began 18 scans and 40 guesses with the bonds half made, and refined the lowest, which it also tried at 24 other places. Another learned potential climbed from 32 copies of the lowest tops. DFT tried 3 of the lowest paths, and a lower one may exist. Moves between sites and conformers are taken to be faster than the step. One calculator jumped between all these structures, which is the likely cause of any warning on its trajectory's energy.", "known_errors": ["Against 15 barriers of small molecules on Ru, Rh, Ir and NiAl, derived from measurements (three are those of functionals that match molecular beams, one of them RPBE), the mean absolute error was 0.41 eV (46% of the mean size) in rev-vdW-DF2, 0.50 (55%) in r²SCAN+rVV10, 0.35 (39%) in optB88-vdW and 0.16 (18%) in RPBE. On average rev-vdW-DF2 put the 7 from the gas 0.56 eV (77%) too low, the 5 splittings on the surface 0.29 eV (31%) too low and the 3 recombinations 0.28 eV (22%) too high. In rev-vdW-DF2, 29 differences between them of over 0.2 eV (0.87 on average) were 58% off, and 86% had the right sign. So rev-vdW-DF2 missed our pass mark (0.2 eV and 25%, with differences under 50% off and 85% right in sign). RPBE met it. Trends between faces are barely tested. No measured case had a halogen, a precursor or a large ligand, or was on Mo or a silicide.", "A random 162 steps were searched again on PET-MAD alone, about three times as hard and from another seed. In rev-vdW-DF2 its top was over 0.1 eV lower (about 14% of a typical barrier) in 24, and that much higher in 11. Only 10 of the lower ones were converged saddles that lead to the products, and those were at most 0.5 eV lower.", "As a test of the program alone, VASP made r²SCAN+rVV10 single points on the same structures for 1099 steps of smaller fragments without spin. Its barriers differed from our DFT code's by a mean 0.004 eV (0.6% of their mean size), and by at most 0.03."], "outcome": "The top is a saddle that was converged on DFT's forces, with a negative curvature along its mode. DFT relaxations from its two sides gave the structures before and after it. Those could stop at 0.05 eV/Å, so either may be a shelf and no true minimum.", "top_above_the_reactants_eV": {"rev-vdW-DF2": 1.28, "r²SCAN+rVV10": 1.45, "optB88-vdW": 1.26, "RPBE": 1.22, "range": "0.23 eV, 18% of their mean size (0.19 eV without RPBE)"}, "reaction_energy_eV": {"rev-vdW-DF2": 0.17, "r²SCAN+rVV10": 0.14, "optB88-vdW": 0.23, "RPBE": 0.16, "range": "0.09 eV, 51% of their mean size (0.09 eV without RPBE)", "signs": "agree"}, "rates": {"about": "By transition-state theory, at kT/h over the highest in free energy of the top and the two sides, with no tunnelling, diffusion or count of equivalent paths. Where two fragments meet, a constant is per site, and is to be multiplied by both coverages. The adsorbate's atoms vibrate harmonically on a rigid slab, with imaginary modes and those under 50 cm⁻¹ raised to that, which understates the entropy of what is loosely bound.", "°C": [200, 300, 400], "forward": {"rev-vdW-DF2_zero_point_change_to_the_top_eV": -0.13, "rev-vdW-DF2_prefactor_over_the_top_at_300_°C_per_s": "1.5e+13", "log10_rate_constant_per_s": {"rev-vdW-DF2": [0.9, 3.1, 4.6], "r²SCAN+rVV10": [-1.0, 1.5, 3.3], "optB88-vdW": [1.0, 3.2, 4.7], "RPBE": [1.4, 3.5, 5.0], "range": [2.4, 2.0, 1.7], "range_without_RPBE": [2.0, 1.7, 1.4]}}, "backward": {"rev-vdW-DF2_zero_point_change_to_the_top_eV": -0.12, "rev-vdW-DF2_prefactor_over_the_top_at_300_°C_per_s": "7.0e+12", "log10_rate_constant_per_s": {"rev-vdW-DF2": [2.4, 4.2, 5.5], "r²SCAN+rVV10": [0.2, 2.4, 4.0], "optB88-vdW": [3.1, 4.8, 6.0], "RPBE": [2.8, 4.6, 5.9], "range": [2.9, 2.4, 2.0], "range_without_RPBE": [2.9, 2.4, 2.0]}}}, "in_rev-vdW-DF2": {"apart": {"CH2CHCH*": "C to 2 Pt; C to 1 Pt (×2)", "O*": "O to 3 Pt", "CHCHCH*": "C to 2 Pt (×2); C to 1 Pt", "OH*": "O to 2 Pt"}, "along_the_path": {"before": {"eV_against_the_top_on_the_structures_mesh": -0.68, "parting_C5–H7_Å": 1.1, "forming_H7–O8_Å": 2.89, "bonded": "C to 2 Pt; C to 1 Pt (×2); O to 3 Pt"}, "top": {"eV_against_the_top_on_the_structures_mesh": 0.0, "parting_C5–H7_Å": 1.26, "forming_H7–O8_Å": 1.37, "bonded": "C to 2 Pt; C to 1 Pt; O to 2 Pt"}, "after": {"eV_against_the_top_on_the_structures_mesh": -0.68, "parting_C5–H7_Å": 2.0, "forming_H7–O8_Å": 0.99, "bonded": "C to 2 Pt; C to 1 Pt; O to 2 Pt"}}, "at_the_top": {"bonds_to_the_slab_Å": {"C1–Pt(s)": [2.05, 2.15], "C5–Pt(s)": [2.06], "O8–Pt(s)": [2.02, 2.04]}, "own_bonds_Å": {"C1–H2": 1.1, "C1–C3": 1.42, "C3–H4": 1.1, "C3–C5": 1.41, "C5–H6": 1.1, "C5–H7": 1.26}, "bader_charge_e": -0.59, "bader_charges_e": {"C1": -0.15, "H2": 0.06, "C3": 0.0, "H4": 0.06, "C5": -0.21, "H6": 0.05, "H7": 0.34, "O8": -0.74}, "work_function_eV": {"clean": 5.95, "with_it": 5.42}, "d_band_centre_of_the_bonded_atoms_when_clean_eV": -2.18, "largest_move_of_a_slab_atom_Å": 0.19, "wavenumbers_cm-1": "946i 152 184 280 308 342 423 430 488 633 669 757 844 889 1006 1088 1125 1197 1254 1337 1423 2979 3000 3013", "structure_Å": "C1 0.00 0.00 1.73; H2 0.39 0.87 2.27; C3 -0.77 -0.91 2.50; H4 -1.07 -0.56 3.51; C5 -1.21 -2.16 2.05; H6 -2.04 -2.62 2.62; H7 -0.35 -3.08 1.93; O8 0.37 -4.17 1.52; Pt(s) -1.37 0.57 0.18; Pt(s) 1.17 -0.56 0.14; Pt(s) -1.28 -2.20 -0.01; Pt(s) -0.74 -5.11 0.09; Pt(s) 1.57 -3.42 0.06"}}, "run_times": ["a search for a fragment's poses with the learned potential PET-MAD (83 atoms): 351 s on 16 vCPUs (AMD EPYC).", "a search for a step's saddles with the learned potential PET-MAD (84 atoms): 1,886 s on 16 vCPUs (Intel Xeon).", "rev-vdW-DF2 search for a saddle and its ends in our DFT code, with the learned potential PET-MAD choosing the steps (84 atoms): 1,353 s on 16 vCPUs (AMD EPYC).", "rev-vdW-DF2 relaxation of a slab in our DFT code (76 atoms): 85 s on 16 vCPUs (Intel Xeon).", "rev-vdW-DF2 single point on a slab in our DFT code, with a search for lower electronic states, 3 runs (76 to 84 atoms): 26 to 1,104 s each on 16 vCPUs (AMD EPYC, Intel Xeon).", "r²SCAN+rVV10 single point on a slab in our DFT code, with a search for lower electronic states, 2 runs (76 to 84 atoms): 201 to 546 s each on 16 vCPUs (AMD EPYC, Intel Xeon).", "optB88-vdW single point on a slab in our DFT code, with a search for lower electronic states, 2 runs (76 to 84 atoms): 106 to 186 s each on 16 vCPUs (AMD EPYC, Intel Xeon).", "RPBE single point on a slab in our DFT code, with a search for lower electronic states, 2 runs (76 to 84 atoms): 87 to 88 s each on 16 vCPUs (Intel Xeon).", "searches for saddles and their ends with a learned potential, and not DFT (84 atoms): 14 s on one shared H100.", "rev-vdW-DF2 force constants of an adsorbate by finite differences in our DFT code, 2 runs (84 atoms): 483 to 1,017 s each on 16 vCPUs (AMD EPYC, Intel Xeon)."]}